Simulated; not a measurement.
{"formula": "Ba3RhAu2", "space_group": "Pnma", "property": "electric field gradients and quadrupole couplings", "method": {"name": "r²SCAN", "program": "dft", "known_error": "These runs use's own PAW data, which differ from the ground state's."}, "notes": ["The gradients are for atoms at rest. Vzz is the tensor's principal value of largest size. A coupling is the size of eQVzz/h, for the isotope's tabulated quadrupole moment Q (Stone, IAEA, INDC(NDS)-0833, 2021). A site's number counts its element's sites in the structure's order.", "Spin–orbit coupling is left out, which can move the gradients at and beside Au. In our tests it moved some heavy elements' by next to nothing, and Bi's in Bi₂Se₃ by over half."], "caution": "Some of these results are doubtful; see the notes after them.", "structure": {"cell": {"a": 13.059, "b": 4.597, "c": 12.964}, "sites": [["Ba", "4c", 0.0475, 0.25, 0.1283], ["Ba", "4c", 0.2302, 0.25, 0.7956], ["Ba", "4c", 0.3844, 0.25, 0.0517], ["Rh", "4c", 0.1309, 0.25, 0.3695], ["Au", "4c", 0.3051, 0.25, 0.4913], ["Au", "4c", 0.4848, 0.25, 0.8113]], "relaxed_in": "r²SCAN", "starting_structure": "a calculated one from the Alexandria database"}, "values": {"sites": {"Ba1": {"Vzz_1e21_V_per_m2": -5.71, "asymmetry": 0.93, "isotope": "137Ba", "quadrupole_coupling_size_MHz": 32.6, "highest_NQR_line_MHz": 18.5}, "Ba2": {"Vzz_1e21_V_per_m2": -6.06, "asymmetry": 0.5, "isotope": "137Ba", "quadrupole_coupling_size_MHz": 34.6, "highest_NQR_line_MHz": 18.0}, "Ba3": {"Vzz_1e21_V_per_m2": 11.9, "asymmetry": 0.42, "isotope": "137Ba", "quadrupole_coupling_size_MHz": 67.7, "highest_NQR_line_MHz": 34.8}, "Rh": {"Vzz_1e21_V_per_m2": 6.44, "asymmetry": 0.4}, "Au1": {"Vzz_1e21_V_per_m2": -29.5, "asymmetry": 0.17, "Vzz_axis": "towards a neighbouring Rh", "isotope": "197Au", "quadrupole_coupling_size_MHz": 390, "highest_NQR_line_MHz": 196}, "Au2": {"Vzz_1e21_V_per_m2": 25.8, "asymmetry": 0.6, "Vzz_axis": "at 90° to its shortest bond (to Rh)", "isotope": "197Au", "quadrupole_coupling_size_MHz": 341, "highest_NQR_line_MHz": 180}}}, "ground_state": {"method": "r²SCAN", "program": "dft", "energy_above_hull_meV_per_atom": 10, "magnetic_order": "none"}, "notes_on_the_results": {"notes": ["By Löwdin's projections in the DFT code, Au1's d orbitals hold 9.71 electrons, and dxy + dx²−y² − (dxz + dyz)/2 − dz² is +0.02, with z along the axis of Vzz; Au2's d orbitals hold 9.68 electrons, and dxy + dx²−y² − (dxz + dyz)/2 − dz² is −0.01, with z along the axis of Vzz. These counts move charge from anions to cations, so they compare only between sites with like neighbours, and to about 0.03 electron. A positive imbalance makes Vzz more positive, but uneven p orbitals, which aren't counted, often outweigh it.", "The gradient at Au1 and Au2 is less sure than the known error says. Those of linear gold(I) were 11 to 38% too small, and those of square-planar gold(III) up to 1.9 mm/s off, most of all where the measured one is near zero.", "At Ba1, Ba2, Ba3 and Rh, a coarser mesh of k-points may change the gradient by up to a quarter, or by 0.04 × 10²¹ V/m² where it is small.", "Where the asymmetry is near 1, Vzz's sign and axis say little."]}, "run_times": {"this_property": ["r²SCAN single point with electric field gradients (24 atoms, 264 k-points): 45 s on 16 vCPUs (Intel Xeon).", "r²SCAN single point with electric field gradients on a coarser k-mesh as a check (24 atoms, 126 k-points): 2.4 min on 4 vCPUs (Intel Xeon).", "r²SCAN single point (24 atoms, 126 k-points): 71 s on 16 vCPUs (Intel Xeon).", "Together these used 41 vCPU-minutes."]}}